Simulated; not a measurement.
{"formula": "C14H10ClN3S", "space_group": "P-1", "property": "effective masses", "method": {"name": "r²SCAN+rVV10 without spin–orbit coupling or phonons, as the bare bands' conductivity masses, averaged over each edge's carriers at 300 K", "program": "The DFT code and BoltzTraP2 26.3.1"}, "notes": ["A carrier's mass is the harmonic mean over directions.", "The distance to the next band is the least at one k-point, among the states within 0.1 eV of the edge.", "A density-of-states mass gives the effective density of states at 300 K, and can lie under the conductivity mass where a band isn't parabolic.", "Values are capped at 50 mₑ. A heavier mass is only rough, and the interpolation's noise can make it far too light.", "Coordinates of k are in the reciprocal axes of the conventional cell.", "The remaining notes are on the crystal's structure and ground state.", "In a crystal of molecules, the gap in r²SCAN+rVV10 was typically 35 to 45% narrower than by G₀W₀ in our tests."], "values": {"electron_mass_mₑ": 12, "electron_masses_by_direction_mₑ": {"at 14° from c": 7.9, "at 9° from [1−10]": 15, "at 30° from the normal to the bc plane": 21}, "electron_density_of_states_mass_mₑ": 7.5, "effective_density_of_conduction_states_at_300_K_per_cm3": 5.1e+20, "conduction_bottom_at": "zone-boundary point k = (0.5, 0, −0.5)", "distance_to_the_next_conduction_band_eV": 0.06, "hole_mass_mₑ": 23, "hole_masses_by_direction_mₑ": {"at 22° from a": 9.7, "at 11° from [110]": 40, "normal to the ab plane": "over 50"}, "hole_density_of_states_mass_mₑ": 12, "effective_density_of_valence_states_at_300_K_per_cm3": 1e+21, "valence_top_at": "zone-boundary point k = (0.5, 0, −0.5)", "distance_to_the_next_valence_band_eV": 0.06}, "structure": {"cell": {"a": 6.854, "b": 9.494, "c": 10.653, "alpha": 96.24, "beta": 107.21, "gamma": 94.42}, "sites": [["C", "2i", 0.0354, 0.2441, 0.4845], ["C", "2i", 0.0219, 0.1151, 0.8539], ["C", "2i", 0.0412, 0.6361, 0.3253], ["C", "2i", 0.0737, 0.1381, 0.1743], ["C", "2i", 0.0771, 0.9776, 0.8544], ["C", "2i", 0.0921, 0.7409, 0.4365], ["C", "2i", 0.1378, 0.4581, 0.7004], ["C", "2i", 0.1662, 0.6171, 0.2361], ["C", "2i", 0.1843, 0.8648, 0.1756], ["C", "2i", 0.2129, 0.3381, 0.5124], ["C", "2i", 0.2627, 0.4465, 0.6193], ["C", "2i", 0.2801, 0.1163, 0.2048], ["C", "2i", 0.3372, 0.9791, 0.2054], ["C", "2i", 0.3385, 0.6582, 0.0937], ["H", "2i", 0.0074, 0.8386, 0.6003], ["H", "2i", 0.0314, 0.2457, 0.1729], ["H", "2i", 0.1393, 0.2056, 0.8789], ["H", "2i", 0.1781, 0.5407, 0.7855], ["H", "2i", 0.2381, 0.9611, 0.8814], ["H", "2i", 0.3095, 0.3271, 0.4485], ["H", "2i", 0.3976, 0.2067, 0.2286], ["H", "2i", 0.3996, 0.5214, 0.6402], ["H", "2i", 0.3905, 0.4408, 0.0726], ["H", "2i", 0.4971, 0.9604, 0.23], ["N", "2i", 0.218, 0.4933, 0.1988], ["N", "2i", 0.2364, 0.7221, 0.1743], ["N", "2i", 0.3211, 0.5204, 0.1114], ["S", "2i", 0.4523, 0.7338, 0.9943], ["Cl", "2i", 0.3252, 0.8486, 0.4859]], "relaxed_in": "r²SCAN+rVV10", "starting_structure": "a measured one from the Crystallography Open Database"}, "ground_state": {"method": "r²SCAN+rVV10", "program": "dft", "energy_above_hull_meV_per_atom": 279, "magnetic_order": "none"}, "notes_on_the_results": {"notes": ["Holes, whose edge lies at the zone-boundary point k = (0.5, 0, −0.5): 9.74 mₑ at 22° from a, 40.3 at 11° from [110] and 710 normal to the ab plane, with a harmonic mean of 23.3. Their density-of-states mass, with all bands and valleys, is 12.0 mₑ. At the edge's own wavevector, the next band lies 0.15 eV lower. Among the states within 0.1 eV of the edge, that vertical distance falls to about 0.06 eV.", "The remaining notes are on the crystal's structure and ground state.", "Its volume ends 7% smaller than in the measured structure from which it began. The calculation leaves out thermal and zero-point expansion."], "on_the_method": {"known_error": "We have no test on crystals of molecules or on bands as narrow as its electrons' and holes', whose masses depend strongly on the functional, and whose real carriers often hop as small polarons."}}, "run_times": {"this_property": ["r²SCAN+rVV10 single point with band energies, 5 runs (58 atoms, 16 k-points): from 10 s (bands at 1 k-point) to 57 s (bands at 320 k-points) on 16 vCPUs (AMD EPYC), summing to 2.8 min.", "BoltzTraP2, band interpolation and Boltzmann transport (58 atoms, 7 bands, 229 irreducible k-points): 3 s on 4 vCPUs (AMD EPYC).", "Together these used 46 vCPU-minutes."]}}